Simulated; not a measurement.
{"what": "The passage of one Br atom through graphene with a six-atom hole (one ring) whose 6 rim atoms each carry one F.", "series": ["Non-metal atoms through graphene with a six-atom hole (one ring) whose 6 rim atoms each carry one F (the atom changes)", "Br atoms through openings in graphene (the opening changes)"], "method": "Plane-wave PAW DFT in VASP 6.6.1, with Gaussian smearing of 0.05 eV, and a correction of the energy for the cell's dipole. Structures, and every value that names no other method, are from r²SCAN+rVV10 on a shifted 2×2 k-mesh, at its own lattice constant. Structures, paths and vibrations are on quicker settings (450 eV, coarser grids and softer datasets), and the values under energies are single points at 500 eV. At each minimum and top the next lower total moment was tried too. So was the next higher, if the free guest and the empty sheet have that much, if moments were opposed, or if the gap for turning a spin was under 1.2 eV. Where a low-lying state had two or more unpaired electrons on separate atoms, one start with those opposed was tried as well. The values of HSE06+D3(BJ), rev-vdW-DF2, RPBE+D3(0) are single points at those structures, from r²SCAN+rVV10's lowest spin state and any of another total within 0.4 eV, and not their own minima or saddles. D3 is added by the library dftd3, with no three-body term. Each value under energies includes the change that r²SCAN+rVV10 gave on a shifted 4×4 k-mesh. The periodic cell is neutral, with one guest, and the sheet free-standing, with no substrate or field. Spin is collinear, with no spin–orbit coupling. Energies are static, with no zero-point or thermal terms, except where they say so.", "search": "The learned potential PET-MAD-S 1.6 proposed the structures: it dropped the atom on up to ten spots of each face (or of one, where they're alike) and put it at 16 random places in the sheet, all within 2.3 Å of the defect's middle, and relaxed 5 ways through, of which 3 had their minima relaxed in DFT. The minima and tops given here were then relaxed in r²SCAN+rVV10, with every atom free and the cell fixed, by our own optimiser. A hop's images were roughly relaxed across it, each with a spring to its proposed place, and its saddle was then converged with no spring. A saddle's order was tested only in the guest's own vibrations. The atom was also dropped into the widest channel in r²SCAN+rVV10 itself, and straight over the potential's best landing if that lay within the sheet and no other drop had reached it. The path is the lowest over all those hops, which may be joined through copies by symmetry. Hops that looked far lower than the highest weren't climbed. No path was tried on which the atom stays behind in place of one of the sheet's, or carries one away, so a lower route may exist.", "lab_check": "This kind missed its only measured barrier: r²SCAN+rVV10 gives 4.2 eV for H through flat graphene, four times the 1.0 eV that one lab infers for it (Sun et al., arXiv:1912.09220), perhaps of another process. H's binding to graphene is within 3% of a value inferred from its lifetime on graphite, and Si's bond in graphene's vacancy within 4% of its imaged length. Six of seven observed sites or moments are right. The exception is H on h-BN, which is seen on B in a thin film, and here rests unbonded. Nothing is checked for the chalcogenides, or for a barrier at a defect.", "known_errors": "The search can miss a lower path or minimum. Two random cases that were searched again, harder and from another seed, gave the same within 1 meV, which is too few to say how often. The cell's size is still untested for atoms. The other functionals are at the main one's lattice constant, so part of their spread is strain. In graphene and h-BN, RPBE gains about 0.8 eV for each Å by which the sheet's bonds lengthen in all, which can be most of a low barrier, and rev-vdW-DF2 a third of that. ", "definitions": "A minimum counts if the guest has pulled none of the sheet's atoms from its place and lies within 3.1 Å of the defect's axis, or else only where no other was found. A landing is the lowest such one that an atom dropped from that side relaxed into, which can lie within the sheet, or any lower one on the paths at over 0.5 Å from the middle on that side, if the way from there has the same top. A barrier is the path's top over that landing, so it leaves out the energy to get away again afterwards. The binding energy is the free atom's and the empty sheet's, less that of the deepest minimum that counts, which needn't lie on the path. A height is over the sheet's middle plane, as that lies about the atom. ", "doubts": ["Some of these results are doubtful; see the notes after them."], "empty_sheet": {"cell": "C66F6", "lattice_constant_A": 2.456, "faces_are_alike": true, "widest_straight_channel_radius_to_the_nuclei_A": 1.73, "buckling_A": 0.47, "cell_moment_muB": 0, "about": "It was relaxed from the lowest form that an earlier search, in our DFT code, had found from starts near the plain cut. One whose atoms have hopped to other sites could be lower.", "largest_move_as_the_opening_relaxed_A": 0.26}, "free_atom_moment_muB": {"r²SCAN+rVV10": 1.0, "HSE06+D3(BJ)": 1.0, "rev-vdW-DF2": 1.0, "RPBE+D3(0)": 1.0}, "outcome": "There is no barrier to give, as no path gave a reliable top. The roughly relaxed images of a path with no reliable top rise to about 2.2 eV over the upper landing, in r²SCAN+rVV10 on the quicker settings, though they may have skipped a higher point, or lie over a lower way.", "energies": {"binding_energy_eV": {"r²SCAN+rVV10": 0.66, "HSE06+D3(BJ)": 0.5, "rev-vdW-DF2": 0.75, "RPBE+D3(0)": 0.67}, "deepest_minimum_over_half_a_molecule_of_Br₂_eV": {"r²SCAN+rVV10": 0.49, "HSE06+D3(BJ)": 0.65, "rev-vdW-DF2": 0.49, "RPBE+D3(0)": 0.45}, "deepest_minimum_over_an_adatom_on_the_perfect_sheet_eV": {"r²SCAN+rVV10": 0.08, "HSE06+D3(BJ)": 0.08, "rev-vdW-DF2": 0.12, "RPBE+D3(0)": 0.13}}, "agreement": {"binding_energy": "The 4 functionals span 0.25 eV (38% of r²SCAN+rVV10's value), and agree on the sign."}, "landing_from_above": {"height_A": 3.04, "nearest_neighbours_A": {"C": [3.21, 3.27, 3.27]}, "moment_in_the_guest's_paw_sphere_muB": 0.36, "guest_bader_charge_e": -0.41, "largest_move_of_a_sheet_atom_A": 0.05, "cell_moment_muB": {"r²SCAN+rVV10": 0.95, "HSE06+D3(BJ)": 1.0, "rev-vdW-DF2": 0.93, "RPBE+D3(0)": 0.93}, "about_the_moments": "On the finer k-mesh r²SCAN+rVV10 gives the cell 0.68 μB, so these moments come partly from the coarser one."}, "path": {"about": "From above to below, in r²SCAN+rVV10 on the quicker settings and the coarser mesh. Energies count from the landing from above, and the images' include the smearing's entropy. Images are only roughly relaxed, on springs, and can lie a few per cent over a saddle. Of two humps in a hop that mirror each other only one was climbed.", "steps": [{"minimum_eV": 0.0, "height_A": 3.04, "nearest_neighbours_A": {"C": [3.21, 3.27, 3.27]}}, {"hop": "not climbed, as it looked far lower than the highest"}, {"minimum_eV": 0.09, "height_A": 2.23, "nearest_neighbours_A": {"C": [2.15]}}, {"hop": "climbed", "top_eV": 2.18, "images_height_A": [2.23, 2.23, 2.21, 2.28, 2.05, 1.67, 1.14, 0.51, -0.09, -0.54, -1.04, -1.47, -1.75, -1.84, -1.86, -1.82], "images_eV": [0.09, 0.26, 0.7, 0.75, 0.82, 1.25, 1.64, 2.01, 2.18, 2.1, 1.85, 1.64, 1.56, 1.49, 1.24, 1.07], "images_cell_moment_muB": [1.0, 1.0, 1.0, 1.0, 1.0, 1.0, 1.0, 1.0, 1.0, 1.0, 1.0, 1.0, 1.0, 1.0, 1.0, 1.0]}, {"minimum_eV": 1.06, "height_A": -1.82, "nearest_neighbours_A": {"C": [1.94]}}, {"hop": "it gave no reliable top"}, {"minimum_eV": 0.0, "height_A": -3.04, "nearest_neighbours_A": {"C": [3.21, 3.27, 3.27]}}], "crosses_this_far_from_the_axis_A": 1.1, "higher_paths_tops_eV": [3.07]}, "structures": {"about": "Cartesian positions in Å, from r²SCAN+rVV10, of the guest and then of 24 of the sheet's atoms about its way.", "cell": [[14.737, 0.0, 0.0], [-7.368, 12.762, 0.0], [0.0, 0.0, 14.0]], "empty": ["C -1.23 3.56 0.01", "C 0.00 2.94 0.24", "C -1.23 4.97 -0.11", "C 2.55 1.47 -0.24", "C 1.23 3.56 0.01", "C 2.47 2.84 -0.01", "C -4.92 -1.42 -0.11", "C -4.92 1.42 0.11", "C -3.70 0.72 -0.01", "C -4.92 2.84 0.15", "C -2.47 -2.84 0.01", "C -1.23 -3.56 -0.01", "C -3.70 -0.72 0.01", "C -2.55 -1.47 0.24", "C -2.55 1.47 -0.24", "C -3.69 3.55 0.11", "C -2.47 2.84 -0.01", "C 0.00 -2.94 -0.24", "F -1.50 -0.87 0.83", "F -1.50 0.86 -0.82", "F 0.00 1.73 0.83", "F 1.50 0.86 -0.82", "F 1.50 -0.86 0.83", "F 0.00 -1.73 -0.82"], "landing_from_above": ["Br -2.69 1.54 3.01", "C -1.23 3.56 0.03", "C 0.00 2.94 0.25", "C -1.23 4.97 -0.09", "C 2.55 1.47 -0.25", "C 1.23 3.56 0.01", "C 2.47 2.84 -0.01", "C -4.92 -1.42 -0.09", "C -4.92 1.42 0.10", "C -3.70 0.71 0.02", "C -4.92 2.84 0.13", "C -2.47 -2.84 0.01", "C -1.23 -3.56 -0.01", "C -3.70 -0.72 0.03", "C -2.54 -1.47 0.25", "C -2.54 1.47 -0.19", "C -3.69 3.55 0.10", "C -2.47 2.85 0.02", "C 0.00 -2.94 -0.25", "F -1.49 -0.88 0.83", "F -1.51 0.87 -0.79", "F 0.01 1.73 0.83", "F 1.50 0.87 -0.84", "F 1.50 -0.86 0.81", "F 0.00 -1.73 -0.84"]}, "notes_on_the_results": {"doubts": ["1 of the proposed minima didn't relax in DFT, and could be lower."]}, "run_times": ["r²SCAN+rVV10 relaxations of the perfect sheet's unit in VASP, at eight lattice constants (2 atoms): 292 s on 8 vCPUs (AMD EPYC).", "r²SCAN+rVV10 relaxation in VASP, with any trials of other spin states, 16 runs (72 to 73 atoms): 692 to 24,096 s each on 16 vCPUs (AMD EPYC, Intel Xeon).", "a search for resting places and paths, by the learned potential PET-MAD-S 1.6 (73 atoms): 2,191 s on 8 vCPUs (AMD EPYC).", "r²SCAN+rVV10 relaxation of one image across its path, in VASP, 130 runs (73 atoms): 701 to 18,497 s each on 16 vCPUs (AMD EPYC, Intel Xeon).", "r²SCAN+rVV10 search for a saddle in VASP, with the guest's vibrations and any trials of other spin states there, 4 runs (73 atoms): 3,250 to 10,589 s each on 16 vCPUs (AMD EPYC, Intel Xeon).", "r²SCAN+rVV10 search for a saddle in VASP, which didn't settle, 4 runs (73 atoms): 16,215 to 25,730 s each on 16 vCPUs (Intel Xeon).", "single points in VASP, with any trials of other spin states, by r²SCAN+rVV10, rev-vdW-DF2, RPBE+D3(0), 2 runs (72 to 73 atoms): 3,523 to 8,779 s each on 16 vCPUs (AMD EPYC).", "single points in VASP, with any trials of other spin states, by r²SCAN+rVV10, HSE06+D3(BJ), 2 runs (72 to 73 atoms): 2,343 to 5,720 s each on 32 vCPUs (AMD EPYC).", "single points in VASP, with any trials of other spin states, by r²SCAN+rVV10, rev-vdW-DF2, RPBE+D3(0), 2 runs (1 to 2 atoms): 169 to 364 s each on 8 vCPUs (AMD EPYC).", "single points in VASP, with any trials of other spin states, by r²SCAN+rVV10, HSE06+D3(BJ), 2 runs (1 to 2 atoms): 125 to 276 s each on 8 vCPUs (AMD EPYC).", "single points in VASP, with any trials of other spin states, by r²SCAN+rVV10 (1 atoms): 458 s on 8 vCPUs (AMD EPYC).", "r²SCAN+rVV10 relaxation in VASP, with any trials of other spin states (2 atoms): 178 s on 8 vCPUs (AMD EPYC)."]}